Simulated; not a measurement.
{"film": "amorphous In–Ga–Zn oxide (In:Ga:Zn = 3:1:2)", "defect": "an oxygen vacancy", "method": "Plane-wave PAW DFT in VASP 6.6.1, with the potentials In_d, Ga_d_GW, Zn, O and H, at 450 eV, in a periodic amorphous cell of about 72 metal atoms, made self-consistent at the one k-point (¼, ¼, ¼). Each run begins with a rough one in PBEsol, which in a charged cell gives a BRMIX warning, as it starts from neutral atoms. Every run is a single point at a structure that r²SCAN relaxed in our DFT code, in a cell that a learned potential had quenched. A defect's structure is a minimum from a search about one site. It needn't be the lowest there, nor its charge the stable one. The cell has one defect for about 100 O, and a uniform background cancels any charge. Its O are matched to the perfect film's by the least movement, which also names any vacant site, and a distance from the defect is from the nearest of that site and its H. r²SCAN and LAK are meta-GGAs, and HSE06 is a screened hybrid. A hyperfine coupling, as ESR or ENDOR sees it, is between the cell's one unpaired electron and a nucleus, with the atoms at rest, scalar relativity and no spin–orbit coupling. It has an isotropic (Fermi contact) part and a dipolar one, and its principal values include both. The core's polarisation is included for O, and left out for the metals. The nuclear g-factors are 5.586 for ¹H, −0.758 for ¹⁷O, 1.231 for ¹¹⁵In, 1.344 for ⁶⁹Ga and 0.350 for ⁶⁷Zn, from PySCF's table. An atom's spin is that within its own sphere, so the atoms' spins add up to less than one, and H's small sphere holds only about 37% of a neutral H atom's. The spread is the share of the atoms over which the spin lies, by the participation ratio of their spins' sizes. The pattern's standard deviation is that in field of all the ESR lines together, resolved splittings included, from the couplings of all the cell's In, Ga and H, taken as those isotopes, over all directions, at a g of 2 and in a much greater field. It isn't one line's width, and where one nucleus gives most of it, ESR may see separate lines. In, Ga and Zn count as bonded to O within 2.65, 2.35 and 2.5 Å, and to H within 2.45, 2.2 and 2.25, and H to O within 1.3.", "film's_making": "The film is modelled by 7 cubic, periodic and stoichiometric cells of 168 atoms, with no surface and no hydrogen of their own. A learned potential cooled each from a melt, at 10 K/ps from 1,900 to 700 K, at no pressure. 1 more of this film's cells was dropped for beginning to crystallise. r²SCAN relaxed the cells to zero pressure, though a cube keeps a shear stress of about 1 GPa, and aged them: it put a vacancy (neutral, and +2) or a proton at each O, or a hydride beside each metal atom, relaxed, undid that and relaxed again, and kept any form that was over 0.04 eV lower with no O–O or metal–metal bond. A wider search can still find lower ones. A sputtered or ALD film isn't made so, and its structure may differ.", "known_errors": "Such a form is almost never the stable one, and many sites have none. Of about 2,100, 99% lay over the mean of the two neighbouring charges in HSE06, and a neutral H atom by 1.7 to 3.2 eV. In eight small radicals in r²SCAN, each element's largest principal values were on average within 3% of those of PySCF with all electrons. In another, whose spin lies in a p orbital of O, r²SCAN's isotropic part there was 50% too large, and HSE06's 4%. At a Zn with spin in its d shell, the core's term that is left out can exceed the isotropic coupling. In six defects' cells in r²SCAN, four k-points moved the largest isotropic coupling by at most 3%, though in three the gap closed, so a larger cell, which wasn't tried, might not hold the electron so. LAK's and HSE06's values are at r²SCAN's structure, and would differ at their own. No second code has repeated a film.", "lab_check": "Against the largest principal values at ten nuclei, of interstitial Zn in ZnSe, H in CaF₂, muonium in MgO and the radicals ZnH, GaO and InO, HSE06's median miss was 5%, with eight within 30%, which passes our bars of 15% and three quarters. r²SCAN's was 5%, and LAK's 6%. But the only Ga and In among them, in GaO and InO, were 46 and 68% too small in HSE06, 30 and 44% in r²SCAN, and 10 and 12% in LAK. We found no measured coupling of a vacancy, or in a film.", "series": "Hyperfine couplings: oxygen vacancies in amorphous In–Ga–Zn oxide (In:Ga:Zn = 3:1:2)", "cell": {"name": "cell 3, site 135", "atoms_with_no_defect": "In36 Ga12 Zn24 O96", "side_Å": 13.04, "film's_density_g/cm³": 6.19}, "charge": "+1", "metals_about_the_vacant_site_in_the_perfect_film": "In2Ga", "atoms_within_4_Å_of_the_defect_or_described_below,_by_their_numbers_in_this_cell,_xyz_in_Å": "the vacant site: 0.00 0.00 0.00; Ga 45: 0.53 -1.63 0.28; In 14: 0.80 1.66 1.03; O 124: 0.01 2.06 -0.85; In 12: -1.53 0.92 -1.60; O 142: -2.40 0.46 0.33; O 123: 2.37 -1.50 0.10; O 135: -0.20 -2.83 -0.94; O 102: 0.42 -2.18 2.02; O 79: -1.82 -1.00 -2.30; O 106: 1.91 0.36 2.45; Ga 40: -2.05 -2.49 -1.22; Zn 70: 0.49 -0.80 3.38; Zn 65: -2.63 0.58 2.29; O 131: -1.03 0.53 3.44; Ga 36: 3.23 -0.69 1.55; O 139: 2.37 2.89 0.25; O 136: -0.08 3.24 2.08; In 21: 1.03 -4.13 2.41; In 22: 3.36 -3.28 -0.43", "electrons": "one more than O²⁻, OH⁻, H⁻ and H₂ need", "spin's_spread": {"r²SCAN": 0.047, "LAK": 0.048, "HSE06": 0.041}, "atom_with_the_most_spin_in_its_sphere": {"r²SCAN": "Ga 45", "LAK": "Ga 45", "HSE06": "Ga 45"}, "nuclei,_which_are_any_H_and_the_atoms_with_the_most_spin_or_contact_density": [{"nucleus": "⁶⁹Ga of atom 45", "neighbours": "O at 1.83, 1.85 and 1.86 Å; nearest metal Ga at 3.10 Å", "from_the_defect_Å": 1.73, "in_the_perfect_film": "O at 1.80, 1.85, 1.85 and 1.86 Å; nearest metal Ga at 3.10 Å", "moved_from_there_Å": 0.07, "spin_in_s,_p_and_d": {"r²SCAN": "0.090 0.094 0.006", "LAK": "0.092 0.092 0.005", "HSE06": "0.091 0.095 0.008"}, "isotropic_coupling_MHz": {"r²SCAN": 1740, "LAK": 1802, "HSE06": 1746}, "principal_values_MHz": {"r²SCAN": [1678, 1680, 1860], "LAK": [1736, 1739, 1932], "HSE06": [1683, 1685, 1869]}}, {"nucleus": "¹⁷O of atom 124", "neighbours_(and_how_many_O_each_metal_has)": "In at 2.06 Å (5 O), In at 2.07 Å (4 O), In at 2.19 Å (6 O)", "from_the_defect_Å": 2.23, "in_the_perfect_film": "In at 2.11 Å (6 O), In at 2.17 Å (6 O), In at 2.19 Å (5 O), Zn at 2.23 Å (5 O)", "moved_from_there_Å": 0.64, "spin_in_s,_p_and_d": {"r²SCAN": "0.005 0.054 0.000", "LAK": "0.005 0.060 0.000", "HSE06": "0.006 0.053 0.000"}, "isotropic_coupling_MHz": {"r²SCAN": -43.7, "LAK": -45.6, "HSE06": -46.2}, "principal_values_MHz": {"r²SCAN": [-33.1, -33.3, -64.7], "LAK": [-34.9, -35.3, -66.7], "HSE06": [-35.2, -35.6, -67.9]}}, {"nucleus": "¹¹⁵In of atom 14", "neighbours": "O at 2.07, 2.10, 2.14 and 2.22 Å; nearest metal Zn at 3.23 Å", "from_the_defect_Å": 2.11, "in_the_perfect_film": "O at 2.07, 2.10, 2.13, 2.19 and 2.32 Å; nearest metal Zn at 3.09 Å", "moved_from_there_Å": 0.1, "spin_in_s,_p_and_d": {"r²SCAN": "0.028 0.020 0.006", "LAK": "0.027 0.020 0.005", "HSE06": "0.033 0.021 0.006"}, "isotropic_coupling_MHz": {"r²SCAN": 867, "LAK": 762, "HSE06": 917}, "principal_values_MHz": {"r²SCAN": [842, 843, 916], "LAK": [734, 737, 814], "HSE06": [888, 891, 972]}}, {"nucleus": "¹⁷O of atom 106", "neighbours_(and_how_many_O_each_metal_has)": "Ga at 1.91 Å (4 O), Zn at 2.05 Å (4 O), Zn at 2.09 Å (4 O), In at 2.22 Å (4 O)", "from_the_defect_Å": 3.13, "in_the_perfect_film": "Ga at 1.90 Å (4 O), Zn at 2.03 Å (4 O), Zn at 2.05 Å (4 O), In at 2.32 Å (5 O)", "moved_from_there_Å": 0.03, "spin_in_s,_p_and_d": {"r²SCAN": "0.005 0.041 0.000", "LAK": "0.005 0.042 0.000", "HSE06": "0.006 0.040 0.000"}, "isotropic_coupling_MHz": {"r²SCAN": -48.9, "LAK": -48.2, "HSE06": -53.9}, "principal_values_MHz": {"r²SCAN": [-40.6, -40.8, -65.2], "LAK": [-40.4, -40.5, -63.8], "HSE06": [-45.4, -45.7, -70.5]}}, {"nucleus": "¹¹⁵In of atom 21", "neighbours": "O at 2.08, 2.09, 2.09, 2.19 and 2.26 Å; nearest metal In at 3.14 Å", "from_the_defect_Å": 4.9, "in_the_perfect_film": "O at 2.06, 2.07, 2.08, 2.21 and 2.30 Å; nearest metal In at 3.15 Å", "moved_from_there_Å": 0.05, "spin_in_s,_p_and_d": {"r²SCAN": "0.005 0.004 0.001", "LAK": "0.004 0.004 0.001", "HSE06": "0.005 0.004 0.001"}, "isotropic_coupling_MHz": {"r²SCAN": 136, "LAK": 118, "HSE06": 124}, "principal_values_MHz": {"r²SCAN": [131, 132, 145], "LAK": [114, 114, 128], "HSE06": [119, 119, 133]}}, {"nucleus": "¹¹⁵In of atom 22", "neighbours": "O at 2.10, 2.10, 2.10, 2.13 and 2.24 Å; nearest metal Zn at 3.10 Å", "from_the_defect_Å": 4.71, "in_the_perfect_film": "O at 2.06, 2.10, 2.10, 2.14 and 2.22 Å; nearest metal In at 3.10 Å", "moved_from_there_Å": 0.04, "spin_in_s,_p_and_d": {"r²SCAN": "0.004 0.004 0.001", "LAK": "0.004 0.004 0.001", "HSE06": "0.004 0.004 0.001"}, "isotropic_coupling_MHz": {"r²SCAN": 119, "LAK": 103, "HSE06": 110}, "principal_values_MHz": {"r²SCAN": [114, 114, 128], "LAK": [98, 98, 114], "HSE06": [105, 105, 120]}}], "ESR_pattern's_standard_deviation_mT": {"whole": {"r²SCAN": 114.8, "LAK": 107.8, "HSE06": 118.7}, "without_the_nucleus_that_adds_most": {"r²SCAN": 72.4, "LAK": 74.1, "HSE06": 72.2}}, "run_times": ["r²SCAN single point with spin, and hyperfine couplings, in VASP (167 atoms): 2,464 s on 16 vCPUs (AMD EPYC).", "LAK single point with spin, and hyperfine couplings, in VASP (167 atoms): 3,417 s on 16 vCPUs (AMD EPYC).", "HSE06 single point with spin, and hyperfine couplings, in VASP (167 atoms): 4,170 s on 32 vCPUs (AMD EPYC)."]}